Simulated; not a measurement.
{"material": "amorphous Al₆₇Si₁₇La₁₆ oxide", "family": "amorphous high-κ oxides", "design": {"base": "Al", "second": "Si", "second_percent": 17, "third": "La", "third_percent": 16, "fourth": null, "fourth_percent": 0, "nitrogen": 0}, "nominal_atomic_percent": {"Al": 25.92, "La": 6.19, "O": 61.32, "Si": 6.58}, "method": "One cell of this glass, which learned potentials quenched from the melt and DFT then relaxed. One cell's values scatter about the glass's. Springs kept the hot anions from pairing. So fast a quench leaves more disorder than a real glass has, and the composition may really crystallise or unmix. VASP then calculated the cells in r²SCAN+rVV10 at one k-point, without spin. A cell counts as relaxed if no force is over 0.15 eV/Å. A learned potential proposes how the ions follow a strain or a field, and directions in which it slides are pinned. That can leave one cell's modulus a fifth too high. The moduli are Voigt's averages, an upper bound. Neighbours are counted within 1.32 times the cation's usual distance to its three nearest anions, and their means are over the cations. The mean bond length averages each kind of bond's median. The formation energy is from the elements' crystals and molecules, whose runs had their own cutoff and k-meshes, with no correction. ε∞ and the Born charges are plain r²SCAN's. The spectrum is VASP's r²SCAN+U, with a U of 3 eV on La's 4f shell, in Dudarev's form. It is of independent electrons on a 2×2×2 mesh, with the empty bands raised by HSE06's shift from r²SCAN+U's levels. Tauc's line is fitted where α is 30,000 to 200,000 per cm, and no gap is given where it ends well below the cells' lowest transitions. The index is at 633 nm, from ε∞ in a finite field, with that spectrum's dispersion.", "check_against_measurements": {"summary": "Against measurements on dense films and bulk glasses of oxides and oxynitrides, this method's mean error, and its root-mean-square error in a change, were: density 1% low and 5% (45 cases); Young's modulus 18% low and 21% (29 cases); index 1% high and 3% (34 cases); dielectric constant κ 3% low and 37% (76 cases); Tauc gap 13% low and 23% (31 cases, and 1 with no value). Over amorphous materials of all sorts, they were 1% high and 2% for 50 bond lengths, and 1% high and 13% for 53 coordination numbers. No formation energy or thermal conductivity was compared. Those cases had no U on La, so the Tauc gap and the index with it haven't been compared with measurements.", "properties": {"density": {"bar": "met", "least_change_taken_as_resolved": "12%"}, "Young's modulus": {"bar": "missed, with an error in a change of 21% (23% among films), against a bar of 11% and 64% for predicting no change", "least_change_taken_as_resolved": "26%"}, "refractive index": {"bar": "missed, with an error in a change of 4.1% among films, against a bar of 3.5% and 19% for predicting no change", "least_change_taken_as_resolved": "7%"}, "dielectric constant κ": {"bar": "missed, with an error in a change of 37% (45% among films), against a bar of 15% and 90% for predicting no change", "least_change_taken_as_resolved": "57%"}, "Tauc gap": {"bar": "missed, with an error in a change of 23%, against a bar of 9% and 39% for predicting no change", "least_change_taken_as_resolved": "26%"}, "mean bond length": {"bar": "missed, with an error in a change of 2.7% among films, against a bar of 2% and 22% for predicting no change", "least_change_taken_as_resolved": "4%"}, "mean coordination number": {"bar": "missed, with an error in a change of 13% (15% among films), against a bar of 10% and 69% for predicting no change", "least_change_taken_as_resolved": "17%"}}}, "atoms_in_the_cell": {"Al": 26, "La": 6, "O": 62, "Si": 7}, "density_g_per_cm3": 3.561, "youngs_modulus_gpa": 101.618, "mean_coordination": 4.564, "mean_bond_length_angstrom": 1.926, "formation_energy_ev_per_atom": -3.277, "static_dielectric_constant": 9.007, "refractive_index": 1.696, "tauc_gap_ev": 6.074, "bulk_modulus_gpa": 80.045, "shear_modulus_gpa": 39.435, "electronic_dielectric_constant": 2.829, "hse06_gap_between_levels_at_gamma_ev": 5.489, "failures": [], "structure_from_the_learned_potential": {"cubic_cell_side_angstrom": 10.832, "positions_angstrom": {"Al": [[7.942, 10.488, 5.342], [4.606, 7.194, 7.65], [5.843, 1.382, 4.574], [3.598, 7.879, 2.093], [2.082, 3.465, 0.025], [3.187, 6.119, 10.217], [9.605, 8.123, 4.666], [7.981, 0.496, 8.283], [3.206, 2.826, 5.016], [2.625, 4.562, 7.782], [0.604, 6.723, 8.428], [9.831, 9.091, 9.031], [0.814, 7.753, 0.505], [0.908, 6.146, 5.503], [10.175, 4.011, 3.932], [1.616, 9.671, 7.709], [7.584, 4.701, 0.32], [8.596, 2.653, 6.167], [1.115, 1.885, 6.608], [10.382, 3.517, 1.304], [1.297, 5.68, 2.519], [3.725, 9.097, 10.042], [6.796, 7.954, 1.063], [0.633, 9.784, 2.739], [9.165, 6.353, 2.155], [5.881, 4.128, 5.702]], "La": [[4.586, 0.019, 7.158], [6.261, 7.816, 4.373], [10.195, 3.479, 8.948], [8.354, 6.113, 6.941], [4.457, 4.359, 2.36], [0.914, 0.222, 10.803]], "O": [[8.088, 3.761, 7.554], [4.269, 1.491, 5.346], [5.552, 1.812, 0.345], [10.53, 8.774, 10.563], [1.926, 7.273, 4.765], [0.303, 8.452, 7.914], [7.925, 1.171, 1.437], [6.752, 3.711, 1.542], [1.448, 0.562, 7.643], [10.037, 5.734, 8.545], [4.395, 4.132, 4.746], [5.716, 1.821, 2.903], [2.412, 3.253, 6.597], [1.487, 1.634, 4.921], [0.806, 5.009, 4.13], [2.934, 6.248, 2.437], [0.043, 6.78, 1.793], [6.781, 10.01, 8.192], [0.005, 9.193, 4.184], [4.331, 8.714, 8.45], [8.479, 8.095, 8.669], [7.073, 1.891, 8.815], [1.77, 3.93, 9.161], [1.519, 5.836, 7.131], [4.315, 7.462, 5.938], [9.131, 3.958, 0.122], [6.589, 5.7, 5.355], [7.817, 6.396, 0.968], [3.791, 8.709, 3.748], [9.481, 4.655, 2.48], [3.511, 4.626, 0.22], [3.674, 7.626, 0.207], [10.797, 2.599, 2.961], [1.754, 8.79, 1.65], [5.495, 3.788, 7.421], [8.592, 7.274, 3.484], [5.451, 7.471, 2.135], [1.142, 4.394, 1.318], [10.061, 10.412, 1.766], [2.687, 2.875, 3.223], [1.534, 0.476, 2.524], [4.236, 1.14, 8.993], [6.352, 8.355, 10.274], [9.146, 4.031, 5.233], [6.732, 4.498, 9.656], [3.734, 5.879, 8.49], [7.576, 9.334, 1.841], [2.145, 9.588, 9.413], [10.176, 6.824, 5.701], [6.868, 2.651, 5.323], [8.36, 0.85, 6.562], [1.479, 6.7, 10.011], [10.354, 2.479, 6.854], [0.374, 2.444, 0.09], [4.118, 10.399, 0.292], [8.442, 0.174, 3.768], [2.636, 9.38, 6.263], [9.469, 10.806, 9.058], [6.344, 7.29, 7.784], [2.899, 1.904, 0.289], [8.255, 8.791, 5.604], [6.185, 10.565, 5.174]], "Si": [[6.572, 2.062, 1.558], [6.909, 8.48, 8.779], [3.089, 8.258, 5.154], [6.709, 3.43, 8.443], [1.407, 1.852, 3.321], [4.226, 1.103, 10.591], [8.498, 10.629, 2.198]]}}, "structure_relaxed_by_dft": {"cubic_cell_side_angstrom": 10.829, "positions_angstrom": {"Al": [[7.947, 10.483, 5.354], [4.606, 7.195, 7.639], [5.828, 1.373, 4.578], [3.596, 7.871, 2.09], [2.081, 3.463, 0.019], [3.194, 6.118, 10.211], [9.615, 8.122, 4.667], [7.976, 0.502, 8.295], [3.195, 2.82, 5.014], [2.637, 4.554, 7.778], [0.611, 6.721, 8.425], [9.829, 9.082, 9.035], [0.819, 7.743, 0.507], [0.913, 6.125, 5.499], [10.163, 3.997, 3.928], [1.606, 9.671, 7.698], [7.586, 4.703, 0.324], [8.581, 2.655, 6.172], [1.101, 1.889, 6.608], [10.377, 3.504, 1.299], [1.3, 5.659, 2.517], [3.727, 9.094, 10.038], [6.801, 7.944, 1.066], [0.643, 9.774, 2.735], [9.171, 6.353, 2.156], [5.876, 4.133, 5.697]], "La": [[4.579, 0.023, 7.17], [6.259, 7.837, 4.366], [10.196, 3.498, 8.945], [8.351, 6.133, 6.937], [4.452, 4.339, 2.35], [0.921, 0.22, 10.794]], "O": [[8.07, 3.776, 7.546], [4.254, 1.48, 5.345], [5.55, 1.839, 0.351], [10.533, 8.762, 10.561], [1.941, 7.246, 4.767], [0.303, 8.445, 7.913], [7.925, 1.171, 1.438], [6.76, 3.717, 1.556], [1.438, 0.563, 7.641], [10.032, 5.743, 8.546], [4.391, 4.118, 4.74], [5.719, 1.814, 2.91], [2.398, 3.255, 6.585], [1.463, 1.632, 4.921], [0.807, 4.988, 4.127], [2.93, 6.241, 2.422], [0.054, 6.768, 1.792], [6.776, 10.012, 8.195], [0.02, 9.189, 4.187], [4.335, 8.712, 8.447], [8.476, 8.09, 8.671], [7.078, 1.904, 8.822], [1.777, 3.926, 9.153], [1.52, 5.824, 7.132], [4.325, 7.487, 5.931], [9.123, 3.938, 0.121], [6.573, 5.712, 5.356], [7.829, 6.395, 0.964], [3.782, 8.715, 3.733], [9.491, 4.657, 2.474], [3.512, 4.623, 0.217], [3.675, 7.625, 0.207], [10.786, 2.586, 2.947], [1.759, 8.783, 1.645], [5.48, 3.798, 7.419], [8.603, 7.28, 3.483], [5.457, 7.453, 2.14], [1.143, 4.38, 1.31], [10.063, 10.404, 1.77], [2.68, 2.865, 3.225], [1.54, 0.466, 2.519], [4.247, 1.187, 8.98], [6.348, 8.348, 10.278], [9.125, 4.02, 5.223], [6.72, 4.511, 9.663], [3.731, 5.885, 8.482], [7.569, 9.333, 1.841], [2.153, 9.59, 9.398], [10.184, 6.817, 5.693], [6.848, 2.642, 5.335], [8.349, 0.854, 6.573], [1.484, 6.695, 10.008], [10.335, 2.482, 6.866], [0.374, 2.439, 0.074], [4.132, 10.408, 0.267], [8.442, 0.165, 3.776], [2.628, 9.38, 6.257], [9.461, 10.794, 9.061], [6.342, 7.295, 7.776], [2.897, 1.908, 0.291], [8.261, 8.783, 5.609], [6.187, 10.556, 5.183]], "Si": [[6.575, 2.066, 1.567], [6.904, 8.479, 8.78], [3.087, 8.261, 5.143], [6.698, 3.443, 8.448], [1.4, 1.84, 3.318], [4.231, 1.122, 10.581], [8.499, 10.624, 2.201]]}}, "run_times": ["melt and quench on the learned potential PET-MAD-S 1.6 (with VASP's single points, to correct its pressure), 6 runs (98 to 101 atoms): 6,467 to 7,907 s each on 4 vCPUs (AMD EPYC).", "r²SCAN+rVV10 relaxation in VASP, 6 runs (98 to 101 atoms): 282 to 1,354 s each on 16 vCPUs (AMD EPYC).", "r²SCAN response to a field in VASP, 4 runs (98 to 101 atoms): 1,109 to 1,974 s each on 16 vCPUs (AMD EPYC, Intel Xeon).", "r²SCAN+rVV10 force constants in VASP, 4 runs (98 to 101 atoms): 441 to 805 s each on 16 vCPUs (AMD EPYC, Intel Xeon).", "r²SCAN+rVV10 elastic constants in VASP, 6 runs (98 to 101 atoms): 806 to 1,351 s each on 16 vCPUs (AMD EPYC).", "HSE06 levels in VASP, 4 runs (98 to 101 atoms): 131 to 238 s each on 16 vCPUs (AMD EPYC, Intel Xeon).", "r²SCAN+U levels in VASP, 4 runs (98 to 101 atoms): 127 to 326 s each on 4 vCPUs (AMD EPYC).", "r²SCAN+U optical spectrum in VASP, 4 runs (98 to 101 atoms): 537 to 840 s each on 16 vCPUs (AMD EPYC, Intel Xeon)."]}